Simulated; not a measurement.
{"material": "amorphous SiO₂/largely crystalline HfO₂ with an oxide layer of 75% Ac and 25% Eu", "family": "dipole layers between amorphous silica and largely crystalline hafnia", "design": {"dopant": "Eu", "codopant": "Ac", "share": 75}, "added_cations_1e14_per_cm2": {"Ac": 5.44, "Eu": 1.81}, "method": "Learned potentials made this structure. NEP89 quenched the two films, and PET-MAD relaxed them, and then, with every mass set to 25 u, melted the middle of the stack at 5000 K, held it at 3200 K for 4.5 ps, cooled it to 1400 K in 9 ps and then to 100 K, and relaxed it. r²SCAN in VASP at 420 eV (PAW, Γ point, dipole correction) then relaxed it for up to 12 steps, towards 0.12 eV/Å. Atoms tagged 0 stayed where the potentials put them, and those tagged 2 moved as one body. A threshold shift is the vacuum step of a blank, which is the same stack with a layer of HfO₂, less this stack's. The learned potential is poor for open 4f shells, so it melted Y in place of Eu, and only the DFT relaxation tells the two apart. There Eu is trivalent, with its 4f electrons held in the core, so their levels are left out of the gap. Our DFT code has no PAW file of Eu, Gd or Yb with 4f in the core, so VASP calculated these cells. The undoped ones are our DFT code's.", "check_against_measurements": "This method missed its check: for six elements, differences between mean shifts were 0.32 V off, where 0.25 was allowed and predicting no change gives 0.44. That supports a large change's direction, and not its size. The other quantities are unchecked. No measured shift was compared for Ac. No measured shift was compared for Eu.", "limits": "There is no silicon channel, gate metal or fixed charge, and the layer was put at the interface by hand. The potentials have no explicit long-range electrostatics. PET-MAD's energies favour large dipoles more than r²SCAN's do, so it probably exaggerates differences between layers. The slab's free faces can set its gap. The melt's height is fixed by an assumed volume for each oxide, which the added thickness mostly repeats.", "note": "This is one small glass. Its step scatters from glass to glass by 0.6 to 1.2 V, depending on the layer, so only the mean of many is a prediction. A state's shares are of its weight inside VASP's PAW spheres, and another division would give other shares.", "zero_of_the_shifts": "The blank only adds HfO₂ to HfO₂, which should shift nothing, yet its vacuum step lies 0.26 ± 0.05 V from that of the stack with no layer, for an unknown cause. So the zero of these shifts is unsure by about that much, and those from the blank were mostly more negative than the measured ones.", "threshold_shift_of_all_cells_V": {"mean": -0.591, "standard_error": 0.068, "cells": 127, "mean_from_the_stack_with_no_layer": -0.326}, "r2SCAN": {"vacuum_step_hafnia_less_silica_eV": -1.747, "slab_gap_eV": 2.731, "highest_filled_state_shares": {"Si": 0.0, "O": 0.96, "Hf": 0.0, "Ac": 0.03, "Eu": 0.0}, "lowest_empty_state_shares": {"Si": 0.0, "O": 0.21, "Hf": 0.79, "Ac": 0.0, "Eu": 0.0}, "threshold_shift_V": 0.587, "largest_force_left_eV_per_angstrom": 0.06, "dopants": {"Ac": {"effective_coordination_number": 5.9, "oxygen_bond_angstrom": 2.535, "share_of_its_oxygens_on_Si": 0.59, "share_of_its_oxygens_on_Hf": 0.53}, "Eu": {"effective_coordination_number": 5.76, "oxygen_bond_angstrom": 2.36, "share_of_its_oxygens_on_Si": 0.45, "share_of_its_oxygens_on_Hf": 0.64}}, "Si_O_Si_bridges": 40, "oxygens_on_one_Si": 16, "O_O_bonds": 0}, "structure_from_the_learned_potentials": {"cell_angstrom": [10.5, 10.5, 30.0], "elements": "Si Si O O Si O Si O Si Si O O O O O O Si O O Si O O Si O O O O O Si O O O O Si O O Si Si O O Si O Si Si O O Si Si O O O O O O Si O O O O O O O Si O O Si O Si Si O O Si O O O O O O Hf O Hf O O O Hf O O O O O O O Hf O O Hf O O O Hf O Hf Hf Hf Hf O Hf O Hf Hf O Hf O O O O O Hf O O Hf Hf O O Hf Hf O O O O O O O O O Hf Hf O O O Hf O Hf Hf O O Ac O O O Ac O Ac Ac Eu Ac O O O O O Ac O Eu", "tags": "01010000111000011101111001001111111001100001110001010110001110011110111022211112211121111122122211112122122121122121211221212111121112221121111211111111111111111111", "positions_angstrom": [[4.026, 0.804, 6.186], [5.894, 4.847, 13.966], [7.85, 9.579, 5.34], [7.888, 6.806, 9.844], [6.425, 9.243, 6.097], [7.815, 1.216, 8.554], [9.622, 6.257, 6.015], [5.628, 2.714, 8.833], [1.847, 9.293, 14.029], [2.658, 2.78, 10.612], [0.563, 5.714, 11.76], [0.784, 2.546, 5.495], [5.471, 4.987, 5.546], [0.204, 5.222, 5.314], [9.85, 6.064, 7.634], [5.393, 7.618, 9.542], [6.748, 1.87, 9.643], [1.689, 10.092, 9.685], [6.724, 6.075, 7.607], [6.434, 6.503, 9.132], [10.197, 4.367, 9.684], [2.891, 8.112, 13.772], [0.053, 4.264, 11.267], [9.876, 7.841, 5.668], [8.093, 5.905, 5.505], [3.823, 9.876, 11.183], [2.8, 4.302, 5.434], [1.184, 4.244, 7.508], [8.281, 8.073, 10.772], [5.86, 0.831, 10.562], [3.124, 5.877, 11.934], [2.256, 2.004, 9.28], [1.344, 3.217, 11.463], [4.816, 4.09, 9.09], [5.845, 5.113, 9.781], [3.598, 0.368, 7.719], [8.024, 10.09, 8.463], [1.878, 6.35, 11.029], [1.586, 2.385, 16.604], [4.524, 2.376, 6.03], [1.084, 0.961, 5.798], [5.212, 10.276, 5.713], [9.383, 9.387, 5.91], [0.094, 1.737, 16.92], [9.742, 8.172, 11.39], [0.316, 8.9, 14.42], [1.238, 4.073, 5.896], [2.177, 0.593, 8.508], [4.113, 4.438, 7.687], [3.523, 1.87, 11.667], [6.049, 7.687, 5.699], [1.545, 10.085, 12.477], [2.629, 0.649, 5.317], [7.918, 1.769, 13.223], [7.882, 3.078, 12.288], [6.734, 9.429, 7.7], [9.28, 9.691, 7.515], [1.032, 0.646, 7.386], [7.594, 2.711, 10.724], [3.623, 3.957, 10.165], [1.606, 6.06, 9.41], [10.432, 10.447, 5.216], [4.257, 4.004, 6.129], [5.144, 0.511, 13.18], [6.658, 4.667, 15.399], [2.223, 9.52, 11.086], [2.434, 10.398, 15.037], [0.467, 5.274, 8.528], [4.696, 0.694, 11.681], [8.219, 9.536, 9.938], [2.116, 7.956, 11.024], [6.55, 6.152, 6.012], [5.4, 9.782, 23.972], [7.865, 8.363, 22.629], [2.85, 9.906, 24.085], [1.195, 10.102, 20.41], [3.765, 4.156, 18.132], [0.109, 1.225, 22.092], [2.298, 2.836, 18.662], [10.373, 9.934, 24.128], [9.701, 1.359, 23.775], [6.19, 2.664, 19.724], [0.158, 8.296, 22.125], [8.423, 1.092, 18.668], [9.468, 4.697, 23.642], [4.116, 6.29, 19.735], [4.392, 2.062, 15.804], [6.792, 7.844, 19.157], [6.284, 4.735, 18.257], [0.16, 4.646, 22.051], [2.961, 6.564, 24.012], [7.889, 4.511, 22.458], [10.373, 4.642, 19.897], [0.465, 3.022, 23.921], [8.334, 6.389, 24.103], [6.621, 9.968, 22.402], [9.071, 6.933, 16.024], [3.66, 1.388, 18.41], [5.386, 5.009, 21.878], [9.358, 8.924, 15.964], [5.429, 1.307, 22.166], [4.918, 8.168, 19.774], [4.104, 8.246, 23.523], [1.794, 3.018, 22.396], [10.002, 1.16, 20.09], [2.617, 8.273, 22.109], [1.506, 9.969, 22.478], [10.194, 0.405, 16.147], [4.156, 1.059, 23.776], [4.792, 1.196, 20.12], [1.836, 7.932, 18.688], [9.526, 8.038, 23.68], [0.274, 6.449, 23.984], [5.411, 8.111, 21.842], [2.695, 4.811, 22.168], [0.467, 6.503, 20.493], [5.682, 1.75, 24.784], [4.998, 4.4, 19.881], [6.4, 10.242, 20.34], [8.552, 2.969, 24.484], [6.83, 6.338, 22.585], [2.973, 6.318, 17.833], [7.94, 0.879, 23.054], [0.658, 1.256, 18.429], [4.224, 4.946, 23.677], [7.846, 9.661, 18.876], [1.122, 2.929, 20.333], [3.914, 9.854, 19.877], [7.41, 9.385, 16.894], [3.381, 3.023, 23.846], [3.682, 2.954, 20.44], [9.15, 9.806, 20.444], [1.282, 4.754, 18.369], [5.453, 6.775, 23.959], [2.634, 1.155, 22.254], [1.588, 6.473, 22.414], [5.152, 3.746, 16.533], [9.012, 4.99, 18.473], [5.913, 4.302, 24.463], [9.079, 3.004, 20.161], [7.867, 3.185, 18.419], [4.319, 8.041, 17.749], [0.263, 8.416, 19.83], [6.742, 2.816, 23.544], [1.736, 6.61, 16.302], [5.526, 6.394, 13.791], [9.287, 10.116, 12.6], [9.38, 3.734, 12.224], [8.173, 9.58, 14.504], [6.711, 2.462, 16.913], [2.598, 2.344, 14.319], [6.78, 4.173, 12.782], [4.948, 7.663, 11.855], [6.649, 6.852, 16.803], [2.954, 5.978, 14.442], [2.646, 9.897, 17.548], [4.453, 4.086, 14.222], [4.303, 5.78, 16.332], [7.238, 8.413, 11.96], [9.657, 8.78, 18.146], [9.544, 2.968, 16.935], [6.545, 0.798, 15.161], [1.417, 4.432, 14.726], [0.032, 5.181, 16.373]]}, "structure_after_r2SCAN": {"cell_angstrom": [10.5, 10.5, 30.0], "elements": "Si Si O O Si O Si O Si Si O O O O O O Si O O Si O O Si O O O O O Si O O O O Si O O Si Si O O Si O Si Si O O Si Si O O O O O O Si O O O O O O O Si O O Si O Si Si O O Si O O O O O O Hf O Hf O O O Hf O O O O O O O Hf O O Hf O O O Hf O Hf Hf Hf Hf O Hf O Hf Hf O Hf O O O O O Hf O O Hf Hf O O Hf Hf O O O O O O O O O Hf Hf O O O Hf O Hf Hf O O Ac O O O Ac O Ac Ac Eu Ac O O O O O Ac O Eu", "tags": "01010000111000011101111001001111111001100001110001010110001110011110111022211112211121111122122211112122122121122121211221212111121112221121111211111111111111111111", "positions_angstrom": [[4.026, 0.804, 6.186], [5.978, 4.78, 13.982], [7.85, 9.579, 5.34], [7.966, 6.748, 9.787], [6.425, 9.243, 6.097], [7.815, 1.216, 8.554], [9.622, 6.257, 6.015], [5.628, 2.714, 8.833], [1.893, 9.226, 14.001], [2.674, 2.769, 10.61], [0.654, 5.705, 11.775], [0.784, 2.546, 5.495], [5.471, 4.987, 5.546], [0.204, 5.222, 5.314], [9.85, 6.064, 7.634], [5.48, 7.628, 9.574], [6.761, 1.882, 9.636], [1.717, 10.076, 9.681], [6.724, 6.075, 7.607], [6.482, 6.486, 9.14], [10.214, 4.376, 9.694], [2.97, 8.078, 13.742], [0.097, 4.275, 11.272], [9.876, 7.841, 5.668], [8.093, 5.905, 5.505], [3.861, 9.874, 11.173], [2.8, 4.302, 5.434], [1.184, 4.244, 7.508], [8.402, 8.008, 10.698], [5.887, 0.844, 10.564], [3.214, 5.854, 11.903], [2.255, 2.0, 9.279], [1.355, 3.189, 11.455], [4.822, 4.094, 9.091], [5.859, 5.108, 9.78], [3.598, 0.368, 7.719], [8.024, 10.09, 8.463], [1.96, 6.332, 11.004], [1.678, 2.265, 16.613], [4.524, 2.376, 6.03], [1.084, 0.961, 5.798], [5.212, 10.276, 5.713], [9.383, 9.387, 5.91], [0.179, 1.637, 16.941], [9.907, 8.143, 11.196], [0.388, 8.79, 14.435], [1.238, 4.073, 5.896], [2.177, 0.593, 8.508], [4.113, 4.438, 7.687], [3.555, 1.86, 11.655], [6.049, 7.687, 5.699], [1.58, 10.027, 12.469], [2.629, 0.649, 5.317], [8.032, 1.724, 13.173], [7.945, 3.05, 12.258], [6.734, 9.429, 7.7], [9.28, 9.691, 7.515], [1.032, 0.646, 7.386], [7.632, 2.724, 10.694], [3.627, 3.952, 10.159], [1.629, 6.048, 9.394], [10.432, 10.447, 5.216], [4.257, 4.004, 6.129], [5.178, 0.481, 13.176], [6.754, 4.553, 15.406], [2.273, 9.488, 11.065], [2.465, 10.336, 15.016], [0.467, 5.274, 8.528], [4.727, 0.685, 11.676], [8.213, 9.5, 9.923], [2.237, 7.923, 10.994], [6.55, 6.152, 6.012], [5.374, 9.659, 23.958], [7.84, 8.24, 22.615], [2.824, 9.783, 24.071], [1.243, 9.979, 20.43], [3.856, 4.035, 18.135], [0.096, 1.113, 22.095], [2.376, 2.736, 18.652], [10.347, 9.81, 24.114], [9.676, 1.236, 23.761], [6.267, 2.58, 19.77], [0.135, 8.128, 22.117], [8.472, 0.982, 18.727], [9.443, 4.574, 23.628], [4.168, 6.185, 19.72], [4.515, 1.963, 15.817], [6.85, 7.758, 19.201], [6.367, 4.64, 18.304], [0.124, 4.566, 22.038], [2.935, 6.44, 23.999], [7.864, 4.388, 22.444], [10.467, 4.531, 19.876], [0.439, 2.899, 23.908], [8.308, 6.266, 24.089], [6.595, 9.844, 22.388], [9.121, 6.868, 16.008], [3.771, 1.323, 18.402], [5.364, 4.901, 21.882], [9.43, 8.841, 15.958], [5.403, 1.184, 22.152], [4.966, 8.062, 19.744], [4.079, 8.122, 23.509], [1.769, 2.895, 22.382], [10.063, 1.035, 20.079], [2.592, 8.149, 22.095], [1.48, 9.846, 22.465], [10.22, 0.325, 16.163], [4.131, 0.936, 23.762], [4.871, 1.112, 20.098], [1.933, 7.861, 18.663], [9.501, 7.915, 23.666], [0.248, 6.326, 23.97], [5.376, 8.007, 21.837], [2.669, 4.688, 22.154], [0.638, 6.376, 20.445], [5.656, 1.626, 24.77], [5.042, 4.296, 19.861], [6.473, 10.15, 20.357], [8.526, 2.846, 24.47], [6.805, 6.214, 22.571], [3.062, 6.218, 17.813], [7.914, 0.756, 23.04], [0.743, 1.141, 18.447], [4.198, 4.823, 23.663], [7.937, 9.536, 18.892], [1.196, 2.814, 20.337], [4.006, 9.771, 19.841], [7.489, 9.299, 16.928], [3.355, 2.9, 23.832], [3.748, 2.844, 20.439], [9.246, 9.671, 20.43], [1.384, 4.632, 18.365], [5.427, 6.652, 23.945], [2.609, 1.031, 22.24], [1.562, 6.35, 22.4], [5.244, 3.636, 16.548], [9.066, 4.914, 18.553], [5.887, 4.179, 24.45], [9.184, 2.89, 20.168], [7.935, 3.094, 18.473], [4.411, 7.94, 17.739], [0.364, 8.289, 19.794], [6.716, 2.693, 23.53], [1.838, 6.533, 16.301], [5.606, 6.335, 13.84], [9.35, 10.0, 12.574], [9.41, 3.766, 12.214], [8.246, 9.469, 14.512], [6.811, 2.394, 16.964], [2.722, 2.238, 14.278], [6.833, 4.115, 12.777], [5.053, 7.675, 11.896], [6.721, 6.756, 16.795], [3.04, 5.892, 14.388], [2.757, 9.837, 17.495], [4.548, 4.004, 14.231], [4.391, 5.66, 16.362], [7.431, 8.282, 11.966], [9.742, 8.666, 18.145], [9.641, 2.875, 17.025], [6.694, 0.756, 15.146], [1.477, 4.327, 14.688], [0.094, 5.094, 16.308]]}, "run_times": ["melt and quench of 2 cells with the learned potential PET-MAD, 64 runs (164 atoms): 3,180 to 7,196 s each on 4 vCPUs (AMD EPYC).", "r²SCAN relaxation in VASP, 128 runs (164 atoms): 1,221 to 12,076 s each on 16 vCPUs (AMD EPYC, Intel Xeon).", "HSE06 single point in VASP, 4 runs (164 atoms): 1,514 to 2,201 s each on 16 vCPUs (AMD EPYC)."]}